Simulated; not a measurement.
{"formula": "MgNb2Pd9", "space_group": "P4/mmm", "property": "relaxed structure and formation energy", "method": {"name": "r²SCAN", "program": "dft", "known_error": "On alloys and other crystals with few anions or none in our tests, it missed measured formation enthalpies by 0.05 eV per atom and volumes by 1.5% on average. Its competing phases and elements may have used any of our builds. Put on one zero, their energies agreed within 0.13 meV per atom in nine of ten, but about one magnetic run in fifty ended in another state."}, "notes": ["A learned potential took the relaxation's first steps, and DFT finished it. No distortion of lower symmetry was looked for, except any that an order of spins or orbitals brings, so the crystal may be unstable against one.", "The hull is built from a list of measured and predicted phases of these elements, in the same method. Most of those were relaxed by a learned potential and then loosely by DFT, which in a few left the potential's cell as it was.", "In our tests the cohesive energies of 22 transition metals missed by 0.4 eV per atom on average, and a compound carries its elements' errors in proportion.", "The states at the Fermi level are averaged over about 0.1 eV.", "A label such as Pd1 counts that element's sites, in the structure's order.", "The formation energy is relative to hcp Mg, bcc Nb and fcc Pd (ferromagnetic in r²SCAN, unlike the real metal; the moments lower that metal by about 10 meV per Pd atom).", "Our list of phases has no other structure of this formula, so none was compared."], "structure": {"cell": {"a": 3.932, "c": 11.834}, "sites": [["Mg", "1a", 0, 0, 0], ["Nb", "2g", 0, 0, 0.3261], ["Pd", "1c", 0.5, 0.5, 0], ["Pd", "2e", 0, 0.5, 0.5], ["Pd", "2h", 0.5, 0.5, 0.3374], ["Pd", "4i", 0, 0.5, 0.172]], "relaxed_in": "r²SCAN", "before_relaxation": {"source": "a calculated one from the Alexandria database", "space_group": "P4/mmm", "cell": {"a": 3.967, "c": 11.952}, "sites": [["Mg", "1a", 0, 0, 0], ["Nb", "2g", 0, 0, 0.3265], ["Pd", "1c", 0.5, 0.5, 0], ["Pd", "2e", 0, 0.5, 0.5], ["Pd", "2h", 0.5, 0.5, 0.3369], ["Pd", "4i", 0, 0.5, 0.1717]]}}, "values": {"formation_energy_eV_per_atom": -0.478, "energy_above_hull_meV_per_atom": 18, "cohesive_energy_eV_per_atom": 4.77, "band_gap_eV": 0.0, "states_at_fermi_level_per_eV_per_atom": 0.23, "unenhanced_sommerfeld_coefficient_mJ_per_K2_per_mol_of_atoms": 0.54, "density_g_per_cm3": 10.6, "volume_Å3_per_atom": 15.25, "magnetic_order": "none", "dimensions_of_bonding": 3, "is_polar": false, "nearest_neighbours_Å": {"Nb–Pd": 2.68, "Pd–Pd": 2.75, "Mg–Pd": 2.78}, "neighbours": {"Mg": "12 Pd (4 at 2.78 and 8 at 2.83 Å) [cuboctahedron]", "Nb": "12 Pd (4 at 2.68, 4 at 2.78 and 4 at 2.85 Å) [cuboctahedron]", "Pd1": "4 Mg at 2.78 Å and 8 Pd at 2.83 Å [cuboctahedron]", "Pd2": "8 Pd (4 at 2.75 and 4 at 2.78 Å) and 4 Nb at 2.85 Å [cuboctahedron]", "Pd3": "8 Pd (4 at 2.75 and 4 at 2.77 Å) and 4 Nb at 2.78 Å [cuboctahedron]", "Pd4": "2 Nb at 2.68 Å, 8 Pd (2 at 2.77, 4 at 2.78 and 2 at 2.83 Å) and 2 Mg at 2.83 Å [cuboctahedron]"}, "shortest_distances_of_other_pairs_Å": {"Mg–Nb": 3.86, "Mg–Mg": 3.93, "Nb–Nb": 3.93}, "lowest_mixture_of_other_formulas": [{"formula": "MgNbPd6", "space_group": "P4/mmm", "share_of_atoms": 0.667, "formation_energy_eV_per_atom": -0.523, "structure_is_by_analogy": true}, {"formula": "NbPd3", "space_group": "Pmmn", "share_of_atoms": 0.333, "formation_energy_eV_per_atom": -0.442, "structure_is_from": "the Materials Project"}], "energy_above_that_mixture_meV_per_atom": 18}, "notes_on_the_results": {"notes": ["No lower state came from starting with parallel or opposed spins."]}, "run_times": {"relaxation_and_ground_state": ["The learned potential PET-MAD, first guess at the structure, which DFT may not use (12 atoms): 12 s on 4 vCPUs (AMD EPYC).", "r²SCAN single point, 10 runs (12 atoms): from 9 s (196 k-points, light settings) to 33 s (243 k-points, spin-polarised, light settings) on 4 vCPUs, summing to 2.6 min.", "r²SCAN single point, 4 runs (24 atoms, spin-polarised, light settings): from 15 s (100 k-points) to 21 s (128 k-points) on 16 vCPUs (AMD EPYC), summing to 70 s.", "r²SCAN relaxation (12 atoms, 196 k-points, 6 steps): 11 s on 16 vCPUs (AMD EPYC).", "r²SCAN single point with band energies (12 atoms, 256 k-points, bands at 126 k-points): 15 s on 16 vCPUs (AMD EPYC).", "Together these used 37 vCPU-minutes."]}}